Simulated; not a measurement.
{"film": "amorphous In–Zn oxide (In:Zn = 1:3)", "defect": "one added H", "method": "Plane-wave PAW DFT in VASP 6.6.1, with the potentials In_d, Ga_d_GW, Zn, O and H, at 450 eV, in a periodic amorphous cell of about 72 metal atoms, made self-consistent at the one k-point (¼, ¼, ¼). Each run begins with a rough one in PBEsol, which in a charged cell gives a BRMIX warning, as it starts from neutral atoms. Every run is a single point at a structure that r²SCAN relaxed in our DFT code, in a cell that a learned potential had quenched. A defect's structure is a minimum from a search about one site. It needn't be the lowest there, nor its charge the stable one. The cell has one defect for about 100 O, and a uniform background cancels any charge. Its O are matched to the perfect film's by the least movement, which also names any vacant site, and a distance from the defect is from the nearest of that site and its H. r²SCAN and LAK are meta-GGAs, and HSE06 is a screened hybrid. A shift is a core electron's binding energy, as XPS sees it, less its element's mean in the perfect cell. An initial-state shift has no hole, and is that of the depth of r²SCAN's 1s level, for the metals too. A shift with the hole comes from the cost in total energy of taking an electron from one atom's O 1s, In 3d, Ga 2p or Zn 2p shell and out of the cell, while the valence electrons relax, without spin, and the atoms and the other core electrons are held. That cost less the 1s level's depth is set against its mean over eight O, or two atoms of that metal, drawn at random from the perfect cell, and the difference is added to the initial-state shift. A defect's cell is aligned with the perfect one on the levels of the half of the atoms that lie furthest from the defect. The atoms described are any hydroxyl's O, the nearest metal to any H on metal and, where electrons are trapped, the nearby metal or pair of metals whose spheres gain most s electrons in r²SCAN. Beside an H, those must also match the metals that hold the electrons in our DFT code. If that leaves no O or no metal, the most changed one is added, which is that within 4 Å whose 1s level the defect moves most, up or down. In, Ga and Zn count as bonded to O within 2.65, 2.35 and 2.5 Å, and to H within 2.45, 2.2 and 2.25, and H to O within 1.3.", "film's_making": "The film is modelled by 7 cubic, periodic and stoichiometric cells of 153 atoms, with no surface and no hydrogen of their own. A learned potential cooled each from a melt, at 30 K/ps from 1,900 to 700 K, at no pressure. Most compositions were cooled more slowly, but those like this one then tend to crystallise. 3 more of this film's cells were dropped for beginning to crystallise. r²SCAN relaxed the cells to zero pressure, though a cube keeps a shear stress of about 1 GPa, and aged them: it put a vacancy (neutral, and +2) or a proton at each O, or a hydride beside each metal atom, relaxed, undid that and relaxed again, and kept any form that was over 0.04 eV lower with no O–O or metal–metal bond. A wider search can still find lower ones. A sputtered or ALD film isn't made so, and its structure may differ.", "known_errors": "An initial-state shift can have the wrong sign beside a defect: in our first 450 or so defects, r²SCAN's hole added 0.4 to 1.0 eV at a hydroxyl, and took 0.3 to 1.0 eV from a metal with trapped electrons, 0.2 ± 0.1 from a hydride's metal and 0.1 ± 0.2 from an O beside a vacancy. Beside a charged defect that was alone, with no free carriers, the shifts would be roughly 0.2 eV higher for each positive charge and lower for each negative one, which can be 100% of them, and that isn't added. The few drawn atoms leave the zero of the shifts with a hole unsure by about 0.04 eV, or 8% of a shift of 0.5 eV. In five defects' cells, a cutoff of 600 eV or four k-points moved r²SCAN's shifts by at most 0.01 eV, or 2% of their mean size. Between gases, such shifts were within about 5% of those of PySCF with all electrons, though each metal had only two or three gases. No larger cell was tried, and no second code has repeated a film.", "lab_check": "Against hydroxyls' measured O 1s shifts in eight crystalline hydroxides and oxyhydroxides, r²SCAN's were 14% (0.16 eV) off on average, mostly too small, which passes our bar of 25%. LAK's and HSE06's were 12% off. In amorphous InGaZnO₄, ZnGa₂O₄ and ZnAl₂O₄, seven separations of O 1s from a metal's line, less the same in that metal's own oxide, were 92% (0.23 eV) off in r²SCAN, which misses that bar, though the sources themselves scatter by 0.1 to 0.3 eV. The shifts of metal–metal bonds in GaSe and InSe had the right sign and were 33% too small, but are too few for a test. No shift at a vacancy or a hydride was checked.", "series": "XPS shifts: added H atoms in amorphous In–Zn oxide (In:Zn = 1:3)", "cell": {"name": "cell 1, site 89", "atoms_with_no_defect": "In18 Zn54 O81", "side_Å": 12.35, "film's_density_g/cm³": 6.03}, "charge": "+1", "hydrogen_is": "a hydroxyl", "atoms_within_4_Å_of_the_defect_or_described_below,_by_their_numbers_in_this_cell,_xyz_in_Å": "H 153: 0.00 0.00 0.00; O 108: -0.26 -0.93 0.06; O 143: -1.18 1.89 0.61; Zn 56: 0.20 -1.23 2.04; Zn 52: -2.17 -0.93 -0.46; O 125: 1.84 -0.27 -1.61; Zn 53: 0.51 -1.61 -1.90; Zn 27: 0.63 2.66 0.84; Zn 60: 1.11 1.47 -2.24; Zn 34: 2.77 -0.93 0.03; Zn 63: -1.99 1.92 -1.23; O 119: 0.01 0.54 2.99; O 151: 2.17 -1.04 1.89; In 17: -2.00 1.06 2.35; O 106: -2.99 -0.50 1.25; O 112: 1.73 2.72 -0.87; O 89: -2.89 0.31 -1.80; O 92: -0.57 2.49 -2.36; O 140: -0.78 -1.26 -3.37; O 81: 2.24 2.25 1.89; O 101: 0.41 -3.52 -1.60; O 96: -2.68 -2.75 -0.70; O 138: -1.09 -2.25 3.08", "atoms": [{"line": "O 1s of atom 108", "is": "a hydroxyl's O", "neighbours_(and_how_many_O_each_metal_has)": "Zn at 1.98 Å (4 O), Zn at 2.05 Å (4 O), Zn at 2.21 Å (4 O); H at 0.969 Å", "from_the_defect_Å": 0.97, "in_the_perfect_film": "Zn at 1.88 Å (4 O), Zn at 1.91 Å (4 O), Zn at 1.96 Å (4 O)", "moved_from_there_Å": 0.07, "initial-state_shift_in_r²SCAN_eV": 1.22, "of_which_the_change_from_the_perfect_film_eV": 1.85, "shift_with_the_hole_eV": {"r²SCAN": 2.08, "LAK": 2.25, "HSE06": 2.14}}, {"line": "Zn 2p of atom 52", "is": "the most changed metal within 4 Å", "neighbours": "O at 1.91, 1.94, 1.96 and 1.98 Å; nearest metal Zn at 2.91 Å", "from_the_defect_Å": 2.41, "in_the_perfect_film": "O at 1.88, 1.94, 1.96 and 2.02 Å; nearest metal Zn at 2.86 Å", "moved_from_there_Å": 0.13, "initial-state_shift_in_r²SCAN_eV": 0.1, "of_which_the_change_from_the_perfect_film_eV": 0.42, "shift_with_the_hole_eV": {"r²SCAN": 0.11, "LAK": 0.08, "HSE06": 0.14}}], "other_atoms_within_4_Å": {"columns": "the atom (and its neighbours), its distance from the defect in Å, its initial-state shift in r²SCAN, and the change in that from the perfect film, in eV", "rows": ["O 143 (InZn3) 2.31 0.40 0.21", "Zn 56 (4 O) 2.39 0.19 0.37", "O 125 (InZn3) 2.46 0.03 0.27", "Zn 53 (4 O) 2.54 0.15 0.41", "Zn 27 (4 O) 2.86 0.50 0.11", "Zn 60 (4 O) 2.90 0.04 0.03", "Zn 34 (4 O) 2.92 -0.40 0.10", "Zn 63 (4 O) 3.02 0.43 0.09", "O 119 (In3Zn, was In3Zn2) 3.04 -0.30 -0.24", "O 151 (InZn3) 3.06 0.14 0.09", "In 17 (5 O) 3.26 0.25 0.08", "O 106 (InZn3) 3.28 0.47 0.05", "O 112 (InZn3) 3.33 0.04 0.07", "O 89 (InZn3) 3.42 0.56 0.10", "O 92 (Zn4) 3.48 0.16 0.06", "O 140 (InZn3) 3.68 -0.03 0.04", "O 81 (In2Zn2) 3.69 0.27 0.16", "O 101 (Zn4) 3.89 0.13 0.11", "O 96 (Zn4) 3.91 0.29 0.14", "O 138 (InZn3) 3.97 0.49 0.01"]}, "initial-state_shifts_in_r²SCAN_of_the_cell's_80_O_other_than_a_hydroxyl's": {"mean_change_from_the_perfect_film_of_the_13_within_4_Å_eV": 0.08, "greatest_eV": {"here": 0.76, "at_the_same_sites_in_the_perfect_film": 0.66}, "number_over_+0.8_eV": {"here": 0, "at_the_same_sites_in_the_perfect_film": 0}}, "rough_addition_to_the_shifts_beside_the_defect_if_it_were_alone,_with_no_background_or_free_carriers,_as_a_point_charge_in_the_film's_calculated_static_permittivity_eV": 0.2, "mean_seconds_for_one_hole_on_16_vCPUs,_with_the_last_two_starting_from_r²SCAN's_orbitals": {"the start in PBEsol": 174, "r²SCAN": 283, "LAK": 506, "HSE06": 1872}, "run_times": ["r²SCAN ground state, with core levels and field gradients, in VASP, 2 runs (153 to 154 atoms): 273 to 464 s each on 16 vCPUs (AMD EPYC).", "single points with a core hole in r²SCAN, then LAK, then HSE06, in VASP, 2 runs (154 atoms): 2,650 to 3,026 s each on 16 vCPUs (AMD EPYC, Intel Xeon).", "LAK ground state, with core levels and field gradients, in VASP (154 atoms): 621 s on 16 vCPUs (AMD EPYC).", "HSE06 ground state, with core levels and field gradients, in VASP (154 atoms): 2,775 s on 16 vCPUs (AMD EPYC)."]}